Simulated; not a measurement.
{"property": "binding energies and charge levels of a defect pair", "host": "wurtzite AlN", "formula": "AlN", "space_group": "P6_3mc", "defect": "Be on a site of Al next to Ge on a site of Al", "symbol": "Be_Al–Ge_Al", "method": "The defects' values and the gaps are calculated by DFT, and not measured. The main ones are the hybrid HSE06's, with PBE0's and r²SCAN's beside them where those were obtained. The program is the DFT code, a plane-wave PAW code, at 420 eV, with one mean-value k-point in each supercell. In every functional the cell is held at r²SCAN's lattice, and the host's sites and the distances between them are r²SCAN's. At each charge r²SCAN relaxed many starts in the small cell (sites, bonds made or broken, spins and random moves), and the best of those in the main cell. HSE06 then relaxed the best few at the charges that might be stable, with further starts where a carrier might settle on one atom. PBE0, whose gap is wider, relaxed HSE06's lowest states again. Charged cells have Kumagai and Oba's correction (Phys. Rev. B 89, 195205), by our own code, with the static permittivity. Band edges are the perfect crystal's in the same functional, a hybrid's from a coarse mesh plus r²SCAN's change to a fine one, and they aren't shifted to the measured gap. As a check of the size, r²SCAN's lowest structures were relaxed again in the large cell. There is no spin–orbit coupling, dispersion term or vibrational energy. Each run's spin is collinear and fixed. Open shells with no net spin were tried only on dangling bonds in a covalent crystal, or where some moments had turned over by themselves. Holes on separate anions were mostly tried only with parallel spins, so their net spin is undecided.", "known_error": "Against 60 measured levels of pairs, most of them in Si and none a deep one in an oxide, this method's HSE06 missed by 0.09 eV on average and by at most 0.42, so close levels or spins may be in the wrong order, and 14 of the 60 came out metastable or at or beyond a band's edge. Against 18 measured binding energies HSE06 missed by 0.21 eV on average and by at most 0.74, nearly always binding too strongly. Other functionals' values weren't checked against measurements. Levels in wide-gap oxides and nitrides are probably less sure, since they move with the share of exact exchange. The large cell moved about 95% of r²SCAN's levels and bindings by 0.09 eV or less, though it tends to move a layered host's further. Searching 61 defects again, with three times the random moves, found a lower state in HSE06 for 5 of them, by 0.2 to 0.5 eV, and at 7 of 183 stable charges.", "definitions": "The two parts are nearest neighbours of their kinds of site, and an interstitial lies beside its partner or on an atom beside it. A binding energy is the separate parts' energy less the pair's, so it's positive where they attract. At a fixed charge the parts share it in the cheapest way that their counted states allow, which may leave a hole (h⁺) or an electron (e⁻) to the crystal. At a given Fermi level each has its own stable charge, and electrons come and go at that level. A neutral defect is the lowest of its neutral state and its charged ones with their carriers given to the crystal, at the band's edge or self-trapped. Each charge has the lowest sites, shape and spin that were found for it, so a level may join states on unlike sites. Levels are thermodynamic. Stable charges, structures and unlabelled values are HSE06's. A level at or just beyond an edge is of a localised state, and may lie inside the real gap, above all where HSE06's is too narrow. Another functional's values are for the same charges, from its own valence band, and may lie outside its own gap. They're left out where no such state was obtained in it, or its lowest isn't counted. A state isn't counted if a carrier has over 30% of its weight spread on the far half of the atoms, so shallow, hydrogen-like levels are missing, and such a donor or acceptor shows as charged across the gap. Nor is one in which the host breaks down at an extreme charge, by joining its anions with more holes than the parts bring or by further atoms leaving their sites, though most that have a milder charge's shape do count, as do most pairs with v_O at +2. Such states weren't searched in full. A state's energy is its cell's less the perfect cell's, with its electrons exchanged at the valence band's top and no reservoir for its atoms. Its nearest atoms are in Å from its middle. An atom's moment is the spin in its share of the cell, which can be a neighbour's dangling bond's. A small v is a vacancy.", "notes_with_values_in_HSE06_unless_they_name_another_method": [], "band_gap_eV": {"HSE06": 5.6, "PBE0": 6.32, "r2SCAN": 4.88}, "binding_energies": {"at_fixed_charge": [{"reaction": "Be_Al(0) + Ge_Al(+1) → Be_Al–Ge_Al(+1)", "binding_eV": {"HSE06": 0.09, "PBE0": 0.09, "r2SCAN": 0.1, "r2SCAN_in_the_large_cell": 0.1}}, {"reaction": "Be_Al(-1) + Ge_Al(+1) → Be_Al–Ge_Al(0)", "binding_eV": {"HSE06": 0.65, "PBE0": 0.65, "r2SCAN": 0.65, "r2SCAN_in_the_large_cell": 0.63}}, {"reaction": "Be_Al(-1) + Ge_Al(-1) → Be_Al–Ge_Al(-2)", "binding_eV": {"HSE06": -0.21, "PBE0": -0.21, "r2SCAN": -0.21, "r2SCAN_in_the_large_cell": -0.31}}], "by_fermi_level_in_HSE06": [{"fermi_level": "the valence band's top", "reaction": "Be_Al(0) + Ge_Al(+1) → Be_Al–Ge_Al(+1)", "binding_eV": {"HSE06": 0.09}}, {"fermi_level": "mid-gap", "reaction": "Be_Al(-1) + Ge_Al(+1) → Be_Al–Ge_Al(0)", "binding_eV": {"HSE06": 0.65}}, {"fermi_level": "the conduction band's bottom", "reaction": "Be_Al(-1) + Ge_Al(-1) → Be_Al–Ge_Al(-2)", "binding_eV": {"HSE06": -0.21}}], "between_neutral_defects_in_HSE06": {"binding_eV": {"HSE06": 4.87}, "with_their_carriers_in_the_crystal": []}, "further_apart_in_r2SCAN": {"charge": 0, "about": "Some pairings beyond nearest neighbours, on the nearest pair's kinds of site, each relaxed once at its spin, with no search. A negative energy means that it's bound more strongly.", "pairings": [{"sites_apart_Å": 4.37, "energy_above_the_nearest_pair_eV": {"r2SCAN": 0.21}}, {"sites_apart_Å": 4.37, "energy_above_the_nearest_pair_eV": {"r2SCAN": 0.22}}, {"sites_apart_Å": 4.37, "energy_above_the_nearest_pair_eV": {"r2SCAN": 0.23}}]}}, "stable_charges_in_HSE06": [1, 0, -2], "charge_transition_levels": [{"transition": "(+1/0)", "above_valence_band_eV": {"HSE06": 0.46, "PBE0": 0.83, "r2SCAN": -0.03, "r2SCAN_in_the_large_cell": -0.02}, "below_conduction_band_in_HSE06_eV": 5.14}, {"transition": "(0/-2)", "above_valence_band_eV": {"HSE06": 5.19, "PBE0": 5.58, "r2SCAN": 4.59, "r2SCAN_in_the_large_cell": 4.63}, "below_conduction_band_in_HSE06_eV": 0.4}], "levels_of_metastable_charges_between": [{"transition": "(-1/-2)", "above_valence_band_eV": {"HSE06": 4.67, "r2SCAN": 4.13}, "below_conduction_band_in_HSE06_eV": 0.93}], "parts_alone": {"Be_Al": {"stable_charges_in_HSE06": [0, -1], "charge_transition_levels": [{"transition": "(0/-1)", "above_valence_band_eV": {"HSE06": 1.01, "PBE0": 1.39, "r2SCAN": 0.52, "r2SCAN_in_the_large_cell": 0.52}, "below_conduction_band_in_HSE06_eV": 4.58}]}, "Ge_Al": {"stable_charges_in_HSE06": [1, -1], "charge_transition_levels": [{"transition": "(+1/-1)", "above_valence_band_eV": {"HSE06": 4.77, "PBE0": 5.15, "r2SCAN": 4.16, "r2SCAN_in_the_large_cell": 4.16}, "below_conduction_band_in_HSE06_eV": 0.83}], "levels_of_metastable_charges_between": [{"transition": "(+1/0)", "above_valence_band_eV": {"HSE06": 5.24, "PBE0": 5.63, "r2SCAN": 4.56, "r2SCAN_in_the_large_cell": 4.56}, "below_conduction_band_in_HSE06_eV": 0.36}, {"transition": "(0/-1)", "above_valence_band_eV": {"HSE06": 4.3, "PBE0": 4.67, "r2SCAN": 3.76, "r2SCAN_in_the_large_cell": 3.75}, "below_conduction_band_in_HSE06_eV": 1.3}]}}, "states": [{"method": "HSE06", "charge": 2, "stable_for_fermi_levels_eV": null, "net_spin_μB": 0, "structure": "One Be lies 0.41 Å from a 4-fold site of Al, with 3 N at 1.70 to 1.75 Å. One Ge lies on a 4-fold site of Al, with 4 N at 1.86 to 1.89 Å. Those two atoms are 3.11 Å apart.", "energy_eV": {"HSE06": -3308.505}, "of_which_Kumagai_Oba_correction_eV": 0.737}, {"method": "HSE06", "charge": 1, "stable_for_fermi_levels_eV": [0.0, 0.46], "net_spin_μB": 1, "structure": "One Be lies 0.42 Å from a 4-fold site of Al, with 3 N at 1.70 to 1.77 Å. One Ge lies on a 4-fold site of Al, with 4 N at 1.86 to 1.88 Å. Those two atoms are 3.11 Å apart. Its largest moments, in μB, are 0.76 on N.", "energy_eV": {"HSE06": -3309.452}, "of_which_Kumagai_Oba_correction_eV": 0.206, "nearest_atoms": ["Be 1.54 0.01 -0.20", "Ge -1.54 -0.01 0.20", "N 1.52 1.70 -0.37", "N 2.99 -0.87 -0.37", "N 0.02 -0.86 -0.37", "N -1.58 1.76 -0.38", "N -3.10 -0.89 -0.38", "N -1.58 -0.01 2.09", "N 1.52 -0.01 2.36"], "next_state_found": {"method": "HSE06", "higher_by_eV": {"HSE06": 0.02}, "net_spin_μB": 1, "structure": "One Be lies 0.39 Å from a 4-fold site of Al, with 3 N at 1.70 to 1.77 Å. One Ge lies on a 4-fold site of Al, with 4 N at 1.87 to 1.88 Å. Those two atoms are 2.78 Å apart. Its largest moments, in μB, are 0.76 on N."}}, {"method": "HSE06", "charge": 0, "stable_for_fermi_levels_eV": [0.46, 5.19], "net_spin_μB": 0, "structure": "One Be lies on a 4-fold site of Al, with 4 N at 1.80 to 1.92 Å. One Ge lies on a 4-fold site of Al, with 4 N at 1.85 to 1.89 Å. Those two atoms are 3.08 Å apart.", "energy_eV": {"HSE06": -3308.994}, "of_which_Kumagai_Oba_correction_eV": 0, "nearest_atoms": ["Be 0.79 0.46 1.24", "Ge -0.79 -0.46 -1.24", "N 0.74 0.43 3.04", "N 0.74 2.16 0.63", "N 2.24 -0.43 0.63", "N -0.78 -0.45 0.61", "N 0.72 0.42 -1.90", "N -2.34 0.42 -1.88", "N -0.81 -2.23 -1.88"]}, {"method": "HSE06", "charge": -1, "stable_for_fermi_levels_eV": null, "net_spin_μB": 1, "structure": "One Ge lies on a 4-fold site of Al, with 4 N at 1.96 to 2.01 Å. One Be lies on a 4-fold site of Al, with 4 N at 1.78 to 1.83 Å. Those two atoms are 3.15 Å apart. Its largest moments, in μB, are 0.28 on Ge, 0.15 on N, 0.15 on N and 0.14 on N.", "energy_eV": {"HSE06": -3303.279}, "of_which_Kumagai_Oba_correction_eV": 0.186}, {"method": "HSE06", "charge": -2, "stable_for_fermi_levels_eV": [5.19, 5.6], "net_spin_μB": 0, "structure": "One Ge lies on a 4-fold site of Al, with 3 N at 1.95 to 2.02 Å. One Be lies on a 4-fold site of Al, with 4 N at 1.74 to 1.85 Å. Those two atoms are 3.10 Å apart. Of the host's other atoms, these have drawn together: N–Al from 3.08 to 1.96 Å.", "energy_eV": {"HSE06": -3298.605}, "of_which_Kumagai_Oba_correction_eV": 0.69, "nearest_atoms": ["Ge -0.75 0.43 1.29", "Be 0.75 -0.43 -1.29", "N 0.78 -0.45 0.45", "N 2.24 0.45 -1.84", "N 0.73 -2.18 -1.85", "N -0.77 0.45 -1.87", "N -2.41 -0.45 0.56", "N -0.82 2.31 0.56", "N -0.85 0.48 4.05"], "next_state_found": {"method": "HSE06", "higher_by_eV": {"HSE06": 0.13}, "net_spin_μB": 0, "structure": "One Be lies on a 4-fold site of Al, with 4 N at 1.83 to 1.85 Å. One Ge lies on a 4-fold site of Al, with 3 N at 1.96 to 2.05 Å. Those two atoms are 3.04 Å apart. Of the host's other atoms, these have drawn together: Al–N from 3.08 to 1.96 Å."}}, {"method": "HSE06", "charge": -3, "stable_for_fermi_levels_eV": null, "net_spin_μB": 1, "structure": "One Ge lies 0.36 Å from a 4-fold site of Al, with 3 N at 1.98 to 2.50 Å. One Be lies on a 4-fold site of Al, with 4 N at 1.70 to 1.87 Å. Those two atoms are 3.12 Å apart. Of the host's other atoms, these have drawn together: N–Al from 3.08 to 1.97 Å. Its largest moments, in μB, are 0.38 on Ge and 0.13 on N.", "energy_eV": {"HSE06": -3292.226}, "of_which_Kumagai_Oba_correction_eV": 1.614}], "search": {"charges_tried": [-4, -3, -2, -1, 0, 1, 2, 3, 4], "r2SCAN_relaxations_in_the_small_cell": 530, "r2SCAN_relaxations_in_the_main_cell": 60, "HSE06_relaxations": 18}, "host_crystal": {"lattice": "relaxed in r²SCAN", "primitive_cell_Å": ["3.1066 0.0000 0.0000", "-1.5533 2.6904 0.0000", "0.0000 0.0000 4.9785"], "atoms_Å": ["Al 0.0000 1.7936 0.0010", "Al 1.5533 0.8968 2.4902", "N 0.0000 1.7936 1.9008", "N 1.5533 0.8968 4.3900"], "static_permittivity_in_r2SCAN_xx_yy_zz": [7.7, 7.7, 9.1], "supercells": {"small": {"atoms": 72, "nearest_image_Å": 9.6}, "main": {"atoms": 160, "nearest_image_Å": 12.4, "matrix": [[-4, 0, 0], [1, -2, 2], [2, 5, 0]], "k_point": [0.188, 0.145, 0.25]}, "large": {"atoms": 320, "nearest_image_Å": 15.9}}}, "run_times": ["search of many r²SCAN relaxations, four at a time, in the small cell, 13 runs (72 atoms): 404 to 1,316 s each on 16 vCPUs (AMD EPYC, Intel Xeon).", "r²SCAN relaxation, in the main cell, 64 runs: 26 to 172 s each on 8 vCPUs (AMD EPYC, Intel Xeon).", "HSE06 band edges, in the primitive cell (4 atoms): 8 s on 32 vCPUs (AMD EPYC).", "r²SCAN band edges, in the primitive cell, 2 runs (4 atoms): 6 to 10 s each on 32 vCPUs (AMD EPYC).", "HSE06 relaxation, in the main cell, 19 runs: 5 to 12 s each on one H100.", "r²SCAN relaxation, in the large cell: 29 s on 32 vCPUs (AMD EPYC).", "r²SCAN relaxation, in the large cell, 3 runs: 4 to 6 s each on one H100.", "PBE0 relaxation, in the main cell, 4 runs: 4 to 7 s each on one H100.", "PBE0 band edges, in the primitive cell (4 atoms): 9 s on 32 vCPUs (AMD EPYC)."]}